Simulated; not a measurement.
{"material": "Pnma NiGe(001) on Pm-3m Sr₃SnO(100)", "family": "joints between two conductors", "design": {"substrate": "Sr3SnO", "film": "NiGe", "fit": 1}, "method": "One abrupt interface between two stoichiometric slabs in vacuum, at 0 K, with the film strained to the substrate. Indices are on the axes of each space group's standard setting. Each crystal was relaxed beforehand in r²SCAN+rVV10 in VASP. The learned potential PET-MAD ranked its faces and endings, and with D3 chose the arrangement, and but for magnetic metals and some other magnets set the film's thinning and inner displacements and each slab's far face, which DFT holds as they are. r²SCAN+rVV10 in our DFT code (PAW, 480 eV, dipole correction) relaxed up to 6 Å on each side of the interface, and the same atoms of each slab alone, for up to three pairs of endings. The values are those of the pair with the highest work of separation less the cost of its two cuts, which is the potential's less what the bare slabs gain in DFT.", "check_against_measurements": {"summary": "The works were compared with published values for 30 pairs. The 6 pairs of solid elements, whose values rest on estimated surface energies, were 0.27 J/m² off (root mean square), but the 24 of a metal on a carbide, nitride or boride, mostly measured as liquid drops and then raised by 28% (the median by which the solid metals' calculated surface energies exceed their liquids' measured surface tensions), were 1.3 J/m² too high on average, and their differences hardly beat predicting none (1.15 against 1.26 J/m²). The work functions of 41 faces, nearly all of elements, were 0.31 eV off, and 0.11 eV too low on average. Works between other compounds, and the distance, are unchecked. About a fifth of the library was added after this comparison: most of its magnets, ordered alloys and semimetals, every crystal of over 24 atoms, and those with Pr, Nd or a noble gas.", "properties": {"work of separation": {"bar": "missed, with an error in a change of 1.18 J/m², against a bar of 0.45 and 1.44 for predicting no change", "least_change_taken_as_resolved": "1.45 J/m²"}, "contact potential": {"bar": "missed, with an error in a change of 0.41 eV, against a bar of 0.30 and 0.82 for predicting no change", "least_change_taken_as_resolved": "0.45 eV"}}}, "warnings": ["Nothing tests how far the two crystals would react in time, or whether this interface could be grown. Other faces, endings or oxygen contents can give very different values."], "caution": "Some of these results are doubtful; see the notes after them.", "substrate": {"formula": "Sr3SnO", "space_group": "Pm-3m", "lattice_lengths_A": [5.131, 5.131, 5.131], "face": "(100)", "cells_in_the_ending": 1, "outer_planes_before_relaxing": "Sr₂O, SrSn at 2.6 Å", "on_the_relaxed_bare_face": "each element's outermost atom lies at a depth of 0.0 Å for Sr, 0.2 Å for O and 2.5 Å for Sn", "bare_work_function_eV": 2.96}, "film": {"formula": "NiGe", "space_group": "Pnma", "lattice_lengths_A": [5.315, 3.426, 5.777], "face": "(001)", "cells_in_the_ending": 1, "outer_planes_before_relaxing": "Ge, Ni at 0.6 Å, Ni at 1.3 Å, Ge at 1.9 Å", "on_the_relaxed_bare_face": "each element's outermost atom lies at a depth of 0.0 Å for Ge and 0.7 Å for Ni", "note": "The lattice lengths are the unstrained crystal's, and the bare levels the strained film's.", "bare_work_function_eV": 4.66}, "fit": "3 cells of NiGe(001) on 2 of Sr₃SnO(100), with [100] along [010], in 52.7 Å² and 78 atoms; the film is strained by −0.1% and −3.5% in the plane and +2.5% along its normal", "values": {"work_of_separation_J_per_m2": 1.83, "shortest_distance_across_A": 3.03, "contact_potential_eV": 1.7}, "standard_errors": {"work_of_separation_J_per_m2": 0.01, "contact_potential_eV": 0.18, "shortest_distance_across_A": 0.22}, "definitions": {"work_of_separation_J_per_m2": "The energy to part the interface into two relaxed slabs, with the film still strained.", "shortest_distance_across_A": "The shortest distance between an atom of the substrate and one of the film.", "contact_potential_eV": "The film's work function less the substrate's, on the bare faces that join.", "standard_errors": "Rough allowances for tied endings, a field in a slab, charge in r²SCAN's bands or a semimetal's gap on the k-mesh. They aren't statistical, and leave out the method's own error."}, "search": ["the learned potential PET-MAD, with D3's dispersion, relaxed 32 placings of 2 pairs of endings, and has a work of separation of 1.74 J/m² for this one", "Sr₃SnO ends, before relaxing and in one cell of its face, in Sr₂O, SrSn at 2.6 Å", "NiGe ends, before relaxing and in one cell of its face, in Ge, Ni at 0.6 Å, Ni at 1.3 Å, Ge at 1.9 Å"], "other_endings": ["in the same DFT with Sr₃SnO ending in SrSn, Sr₂O at 2.6 Å, which ranks 0.01 J/m² behind: contact potential +1.34 eV and work of separation 1.80 J/m², with a bare work function of 3.31 eV for Sr₃SnO and Ge–Sn nearest across (its joined cell's furthest atom, of Sn, moved 0.42 Å)", "another pair of endings ties with the first, in this ranking or in the potential's alone, so its values could have come first"], "bonding": "shortest distance across 3.03 Å (Ge–Sr, the film's atom first); contacts within 1.17 times their covalent radii and 0.7 Å of both atoms' shortest: Ge–Sr 15.2 per nm² at 3.03–3.53 Å, Ni–Sr 11.4 per nm² at 3.22–3.72 Å", "structure": {"cell_A": [[5.131, 0.0, 0.0], [0.0, 10.262, 0.0], [0.0, 0.0, 40.32]], "symbols": "Sr Sn Sr Sr O Sr Sn Sr Sr O Sr Sn Sr Sr O Sr Sn Sr Sr O Sr Sn Sr Sr O Sr Sn Sr Sr O Ge Ni Ni Ge Ge Ni Ni Ge Ge Ni Ni Ge Ge Ni Ni Ge Ge Ni Ni Ge Ge Ni Ni Ge Ge Ni Ni Ge Ge Ni Ni Ge Ge Ni Ni Ge Ge Ni Ni Ge Ge Ni Ni Ge Ge Ni Ni Ge", "substrate_atoms": 30, "positions_from_the_learned_potential_A": [[2.56, 2.57, 7.0], [5.13, 0.0, 7.36], [5.13, 2.57, 9.75], [2.56, 0.0, 9.74], [2.56, 2.56, 9.71], [2.57, 2.57, 12.35], [0.0, 0.0, 12.35], [0.0, 2.57, 14.91], [2.57, 0.0, 14.91], [2.57, 2.57, 14.91], [2.58, 2.62, 17.53], [0.0, 10.26, 17.45], [0.02, 2.46, 19.92], [2.56, 10.25, 20.42], [2.55, 2.57, 19.9], [2.56, 7.7, 7.0], [5.13, 5.13, 7.36], [5.13, 7.7, 9.75], [2.56, 5.13, 9.74], [2.56, 7.7, 9.71], [2.57, 7.7, 12.35], [0.0, 5.13, 12.35], [0.0, 7.7, 14.91], [2.57, 5.13, 14.91], [2.57, 7.7, 14.91], [2.56, 7.63, 17.53], [0.0, 5.12, 17.51], [0.01, 7.78, 19.93], [2.59, 5.12, 20.59], [2.56, 7.69, 19.9], [2.88, 1.65, 33.32], [1.43, 3.36, 32.69], [3.95, 3.36, 32.16], [0.33, 1.65, 31.55], [2.35, 3.36, 30.48], [3.88, 1.65, 29.82], [1.3, 1.65, 29.23], [4.9, 3.36, 28.53], [2.89, 1.63, 27.56], [1.37, 3.3, 26.84], [3.92, 3.37, 26.3], [0.27, 1.65, 25.52], [2.45, 3.26, 24.47], [3.9, 1.45, 23.73], [1.24, 1.67, 23.35], [4.88, 3.44, 22.79], [2.88, 5.07, 33.32], [1.43, 6.78, 32.69], [3.95, 6.78, 32.16], [0.33, 5.07, 31.55], [2.35, 6.78, 30.48], [3.88, 5.07, 29.82], [1.3, 5.07, 29.23], [4.9, 6.78, 28.53], [2.86, 5.07, 27.54], [1.37, 6.85, 26.84], [3.92, 6.78, 26.3], [0.35, 5.08, 25.69], [2.45, 6.89, 24.47], [3.85, 5.07, 24.1], [1.29, 5.07, 23.53], [4.88, 6.69, 22.77], [2.88, 8.49, 33.32], [1.43, 10.2, 32.69], [3.95, 10.2, 32.16], [0.33, 8.49, 31.55], [2.35, 10.2, 30.48], [3.88, 8.49, 29.82], [1.3, 8.49, 29.23], [4.9, 10.2, 28.53], [2.9, 8.51, 27.56], [1.35, 10.2, 26.8], [3.91, 10.21, 26.26], [0.26, 8.5, 25.51], [2.31, 10.2, 24.52], [3.9, 8.68, 23.71], [1.24, 8.48, 23.34], [5.12, 10.21, 22.32]], "relaxed_positions_A": [[2.56, 2.57, 7.0], [5.13, 0.0, 7.36], [5.13, 2.57, 9.75], [2.56, 0.0, 9.74], [2.56, 2.56, 9.71], [2.57, 2.57, 12.35], [0.0, 0.0, 12.35], [0.0, 2.57, 14.91], [2.57, 0.0, 14.91], [2.57, 2.57, 14.91], [2.56, 2.61, 17.51], [-0.01, 10.26, 17.39], [0.0, 2.41, 19.9], [2.55, 10.25, 20.42], [2.56, 2.51, 19.86], [2.56, 7.7, 7.0], [5.13, 5.13, 7.36], [5.13, 7.7, 9.75], [2.56, 5.13, 9.74], [2.56, 7.7, 9.71], [2.57, 7.7, 12.35], [0.0, 5.13, 12.35], [0.0, 7.7, 14.91], [2.57, 5.13, 14.91], [2.57, 7.7, 14.91], [2.56, 7.65, 17.51], [-0.01, 5.13, 17.49], [-0.0, 7.83, 19.91], [2.62, 5.12, 20.58], [2.55, 7.74, 19.86], [2.88, 1.65, 33.29], [1.43, 3.37, 32.67], [3.95, 3.37, 32.14], [0.33, 1.66, 31.53], [2.35, 3.37, 30.46], [3.88, 1.66, 29.8], [1.3, 1.66, 29.21], [4.9, 3.37, 28.5], [2.91, 1.64, 27.53], [1.37, 3.32, 26.85], [3.92, 3.36, 26.26], [0.32, 1.66, 25.51], [2.43, 3.29, 24.46], [3.92, 1.48, 23.74], [1.27, 1.69, 23.32], [4.87, 3.46, 22.73], [2.88, 5.08, 33.29], [1.43, 6.79, 32.67], [3.95, 6.79, 32.14], [0.33, 5.08, 31.53], [2.35, 6.79, 30.46], [3.88, 5.08, 29.8], [1.3, 5.08, 29.21], [4.9, 6.79, 28.5], [2.89, 5.08, 27.52], [1.37, 6.84, 26.85], [3.93, 6.79, 26.26], [0.38, 5.08, 25.66], [2.44, 6.88, 24.46], [3.87, 5.08, 24.07], [1.28, 5.09, 23.51], [4.86, 6.7, 22.7], [2.88, 8.5, 33.29], [1.43, 10.21, 32.67], [3.95, 10.21, 32.14], [0.33, 8.5, 31.53], [2.35, 10.21, 30.46], [3.88, 8.5, 29.8], [1.3, 8.5, 29.21], [4.9, 10.21, 28.5], [2.91, 8.52, 27.53], [1.36, 10.21, 26.81], [3.92, 10.21, 26.21], [0.32, 8.5, 25.51], [2.3, 10.21, 24.48], [3.92, 8.68, 23.73], [1.27, 8.46, 23.31], [5.11, 10.22, 22.33]], "largest_force_eV_per_A": 0.017}, "notes_on_the_results": {"warnings": ["Sr₃SnO has few states at its Fermi level, which its faces, strain or doping can therefore move, and it's calculated without spin–orbit coupling."]}, "run_times": ["structure search with the learned potential PET-MAD and D3 (78 atoms): 155 s on 16 vCPUs (AMD EPYC).", "r²SCAN+rVV10 relaxation of a slab in our DFT code, 3 runs (48 to 78 atoms): 119 to 258 s each on 16 vCPUs (Intel Xeon).", "r²SCAN+rVV10 single point of a slab in our DFT code, 2 runs (78 atoms): 304 to 563 s each on 60 vCPUs (Intel Xeon).", "r²SCAN+rVV10 relaxation of a slab in our DFT code, 2 runs (30 atoms): 163 to 544 s each on 16 vCPUs (Intel Xeon).", "r²SCAN+rVV10 single point of a slab in our DFT code, 2 runs (30 atoms): 459 to 515 s each on 16 vCPUs (Intel Xeon).", "r²SCAN+rVV10 single point of a slab in our DFT code (48 atoms): 279 s on 16 vCPUs (Intel Xeon)."]}